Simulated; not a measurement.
{"what": "Decomposition of CH3NC(CH3)NCO in the gas", "formula": "C4H6N2O", "about": "The first step by which one uncharged molecule falls into two, in the gas, which competes with atomic layer deposition. Routes of several steps, chains of radicals, reactions between molecules and those on surfaces weren't searched, and any of them can be far faster. The molecule is a precursor, a co-reactant or a possible by-product of a cycle that deposits a conductor, and may never have been made. Formulas show which atoms are joined, and no multiple bonds.", "method": {"program": "Our DFT code, in Gaussian basis sets, with all electrons and scalar relativity (X2C), but for the values that are marked as in plane waves.", "search": "The learned potential OrbMol-v2 searched each species' shapes, conformers and spins. It also ranked the breaking of every bond outside a ring, and the usual eliminations, in which an atom or group moves through a ring of up to six to another that then leaves. It sought the saddles of up to six with low products. DFT followed the loss of each ligand from a metal, and what the potential found likeliest of the rest. Retro-ene steps, those that break two bonds of a ring, and most within one alkyl group weren't searched.", "structures": "The lowest few forms of each low spin, and the saddles, were relaxed in PBE0-D3(BJ), which also gave the harmonic vibrations. That used x2c-TZVPPall on C and H, and the energies' basis on other atoms.", "energies": "Single points on those structures, each with a search for lower electronic states, in x2c-TZVPPall (quadruple zeta from K on) with added diffuse functions, and with no counterpoise correction. Open shells are unrestricted, and so is a singlet where that lowers it. Each species has the spin that is lowest in ωB97M-V, which is the main method, and a saddle has the molecule's. ωB97M(2) is a double hybrid, which can fail badly for a partly filled d shell.", "CCSD(T)": "On restricted Hartree–Fock orbitals, in x2c-TZVPPall, plus MP2's change on going to x2c-QZVPPall with added diffuse functions. Hf to Hg instead have cc-pwCVTZ-PP and cc-pwCVQZ-PP, with core potentials. The valence is correlated, with any shells just under it. It isn't extrapolated to a complete basis.", "ωB97M-V in PySCF": "A repeat in a second code, PySCF, on the same structures, in def2-TZVPPD, which has core potentials beyond Kr and otherwise no relativity.", "plane_waves": "Four functionals that are used on metals' surfaces are shown for comparison, and enter no rate. They are PAW single points on the same structures and spins, with 10 Å or more between periodic images, and cutoffs centred on 510 or 570 eV. RPBE has no dispersion, and optB88-vdW is close kin to rev-vdW-DF2, so their agreement shows little.", "thermal_terms": "An ideal gas of rigid rotors with unscaled harmonic vibrations, in one conformer. The entropy of modes under about 100 cm⁻¹ is damped by Grimme's formula. All the methods share these terms, and the spin–orbit shift.", "charges_and_bond_orders": "Intrinsic charges come from our DFT code's own form of intrinsic atomic orbitals, and bond orders are Wiberg–Mayer indices in similar orbitals.", "rates": "A channel with a saddle has transition-state theory's rate, with no tunnelling. One without is a rough ceiling, as no path was calculated: the equilibrium constant, times the rate at which its products would rejoin at every collision of hard spheres 5 Å across. That ceiling and kT/h cap every channel. A barrier to rejoining, a change of spin or the need to line up can make the real rate lower by powers of ten. Each is then slowed to 100 Pa of N2 by Lindemann and Hinshelwood's formula, with strong collisions and harmonic states. They're forward rates alone, and an error of 10 kJ/mol changes one 8-fold at 300 °C. The shared entropies' error can be tenfold too, and isn't in the spread."}, "check_against_measurements": "A check on 9 measured activation energies (of β-hydride elimination from alkyls of B, Al and Ga, and of the decay of SiH4, Si2H6 and GeH4) missed its marks, as only 5 gave a saddle in PBE0. With ωB97M-V added for such saddles, 9 of the same cases give one, and ωB97M-V is off by a mean of 10 kJ/mol (6.3%), and most on Si2H6, whose saddle lies under its products. Its changes between like molecules are 83% off, and too few are clear for a verdict. On 36 measured main-group bond enthalpies (nearly all to H, halogens or alkyls, and none of them to Ga or In), ωB97M-V is off by a mean of 10 kJ/mol (3.1%), and passes the marks that were set beforehand. Those had too few cases like this molecule's fastest channel to check it. Against 5 measured rates of silanes' and aluminium alkyls' eliminations at high pressure, the rates were off by a mean factor of 18.1 in ωB97M-V, 19.8 in PBE0-D3(BJ) and 86.0 in r²SCAN-D4. As free-energy barriers, in ωB97M-V, 8 differences between them of over 0.2 eV (0.68 on average) were 29% off, and 100% had the right sign. So ωB97M-V missed our pass mark (tenfold, with differences under 50% off and 85% right in sign). No transition metal's rate was checked, nor the slowing at low pressure.", "searched": {"starts_of_the_molecule": 32, "channels_ranked_by_the_learned_potential": 9, "saddles_sought": 1, "saddles_that_it_found": 1}, "doubts": ["A molecule with a ring or a multiple bond often falls apart fastest by a shift of hydrogen, a retro-ene step or its ring's opening, which the total lacks.", "Some of these results are doubtful; see the notes after them."], "channels": [{"reaction": "CH3NC(CH3)NCO → CH3NCCH2 + NHCO", "how": "H moves from C to N through a ring of 4 atoms, and the bond between that N and C breaks", "products_less_the_molecule": {"enthalpy_at_298_K_kJ_per_mol": {"ωB97M-V": 117.4, "PBE0-D3(BJ)": 130.8, "r²SCAN-D4": 121.4, "ωB97M(2)": 123.5, "CCSD(T)": 122.4, "ωB97M-V in PySCF": 118.5}, "agreement": "They agree on its sign, and span 13 kJ/mol, or 11% of ωB97M-V's.", "the_same_in_plane_waves": {"rev-vdW-DF2": 116.2, "r²SCAN+rVV10": 124.6, "optB88-vdW": 113.9, "RPBE": 87.7}, "PBE0-D3(BJ)_entropy_at_298_K_and_1_bar_J_per_mol_K": 167}, "saddle": {"notes": "It's the lowest of 24 tries with the learned potential, refined in ωB97M-V. Only the potential's own saddle, which lies close by, was followed downhill to both sides. PBE0-D3(BJ) gave no saddle, so for this barrier the molecule's structure and vibrations are ωB97M-V's too.", "over_the_molecule": {"enthalpy_at_298_K_kJ_per_mol": {"ωB97M-V": 178.3, "PBE0-D3(BJ)": 179.7, "r²SCAN-D4": 168.9, "ωB97M(2)": 177.9, "CCSD(T)": 178.1, "ωB97M-V in PySCF": 179.4}, "agreement": "They agree on its sign, and span 11 kJ/mol, or 6% of ωB97M-V's.", "the_same_in_plane_waves": {"rev-vdW-DF2": 163.3, "r²SCAN+rVV10": 169.8, "optB88-vdW": 161.7, "RPBE": 155.7}, "ωB97M-V_entropy_at_298_K_and_1_bar_J_per_mol_K": 9}, "in_ωB97M-V": {"imaginary_wavenumber_cm⁻¹": 837, "breaking": [{"bond": "C–H", "length_Å": 1.273, "PBE0_order": 0.52}, {"bond": "C–N", "length_Å": 3.02, "PBE0_order": 0.03}], "forming": [{"bond": "N–H", "length_Å": 1.44, "PBE0_order": 0.33}], "atoms_Å": "C 0.000 0.000 0.000; H 0.120 -0.758 0.778; H 0.946 0.478 -0.235; H -0.730 0.751 0.288; N -0.475 -0.673 -1.172; C -0.838 -1.462 -1.923; C -1.251 -2.574 -2.666; H -0.582 -2.792 -3.493; H -1.098 -3.428 -1.734; H -2.294 -2.514 -2.959; N -0.828 -4.130 -0.506; C -0.438 -3.483 0.414; O -0.045 -2.815 1.335"}}, "forward_rate_at_300_°C": {"log10_per_s_in_100_Pa_of_N2": {"ωB97M-V": -2.6, "PBE0-D3(BJ)": -2.7, "r²SCAN-D4": -1.8, "ωB97M(2)": -2.6, "CCSD(T)": -2.6}, "in_ωB97M-V": {"at_high_pressure": {"log10_per_s": -2.6, "Arrhenius_energy_kJ_per_mol": 185, "log10_of_the_prefactor_per_s": 14.3}, "log10_of_the_share_of_10_Pa_of_this_reactant_that_this_step_alone_would_split_at_equilibrium": 0.0}}}, {"reaction": "CH3NC(CH3)NCO → CH3NC(CH3)N + CO", "how": "a covalent bond breaks", "products_less_the_molecule": {"enthalpy_at_298_K_kJ_per_mol": {"ωB97M-V": 304.9, "PBE0-D3(BJ)": 333.2, "r²SCAN-D4": 324.7, "ωB97M(2)": 311.6, "CCSD(T)": 299.6, "ωB97M-V in PySCF": 305.1}, "agreement": "They agree on its sign, and span 34 kJ/mol, or 11% of ωB97M-V's.", "the_same_in_plane_waves": {"rev-vdW-DF2": 343.2, "r²SCAN+rVV10": 325.2, "optB88-vdW": 331.2, "RPBE": 308.8}, "PBE0-D3(BJ)_entropy_at_298_K_and_1_bar_J_per_mol_K": 173}, "spin": "Reaching the products' lowest spins needs a change of spin, whose crossing wasn't calculated.", "ceiling_on_the_forward_rate_at_300_°C": {"log10_per_s_in_100_Pa_of_N2": {"ωB97M-V": -8.8, "PBE0-D3(BJ)": -11.4, "r²SCAN-D4": -10.6, "ωB97M(2)": -9.4, "CCSD(T)": -8.3}, "in_ωB97M-V": {"at_high_pressure": {"log10_per_s": -8.8, "Arrhenius_energy_kJ_per_mol": 303, "log10_of_the_prefactor_per_s": 18.8}, "log10_of_the_share_of_10_Pa_of_this_reactant_that_this_step_alone_would_split_at_equilibrium": -7.4}}}, {"reaction": "CH3NC(CH3)NCO → CH3C(N)NCO + CH3", "how": "a covalent bond breaks", "products_less_the_molecule": {"enthalpy_at_298_K_kJ_per_mol": {"ωB97M-V": 333.5, "PBE0-D3(BJ)": 329.8, "r²SCAN-D4": 305.1, "ωB97M(2)": 339.3, "CCSD(T)": 330.2, "ωB97M-V in PySCF": 334.3}, "agreement": "They agree on its sign, and span 34 kJ/mol, or 10% of ωB97M-V's.", "the_same_in_plane_waves": {"rev-vdW-DF2": 336.7, "r²SCAN+rVV10": 307.2, "optB88-vdW": 326.3, "RPBE": 296.9}, "PBE0-D3(BJ)_entropy_at_298_K_and_1_bar_J_per_mol_K": 167}, "ceiling_on_the_forward_rate_at_300_°C": {"log10_per_s_in_100_Pa_of_N2": {"ωB97M-V": -11.5, "PBE0-D3(BJ)": -11.2, "r²SCAN-D4": -8.9, "ωB97M(2)": -12.1, "CCSD(T)": -11.2}, "in_ωB97M-V": {"at_high_pressure": {"log10_per_s": -11.5, "Arrhenius_energy_kJ_per_mol": 334, "log10_of_the_prefactor_per_s": 19.0}, "log10_of_the_share_of_10_Pa_of_this_reactant_that_this_step_alone_would_split_at_equilibrium": -8.8}}}], "these_channels_together": {"conditions": "10 Pa of the vapour in 100 Pa of N2. In ωB97M-V at 300 °C the fastest is CH3NC(CH3)NCO → CH3NCCH2 + NHCO, which has the rate of its saddle. It's for single molecules, with no oligomer counted.", "fastest_of_them_at_300_°C": "the same in every method", "log10_of_the_forward_rate_per_s": {"100 °C": {"ωB97M-V": -11.6, "PBE0-D3(BJ)": -11.8, "r²SCAN-D4": -10.3, "ωB97M(2)": -11.5, "CCSD(T)": -11.6}, "200 °C": {"ωB97M-V": -6.2, "PBE0-D3(BJ)": -6.3, "r²SCAN-D4": -5.1, "ωB97M(2)": -6.1, "CCSD(T)": -6.1}, "300 °C": {"ωB97M-V": -2.6, "PBE0-D3(BJ)": -2.7, "r²SCAN-D4": -1.8, "ωB97M(2)": -2.6, "CCSD(T)": -2.6}, "400 °C": {"ωB97M-V": -0.1, "PBE0-D3(BJ)": -0.2, "r²SCAN-D4": 0.6, "ωB97M(2)": -0.1, "CCSD(T)": -0.1}}, "spread_across_methods_in_powers_of_ten": {"100 °C": 1.5, "200 °C": 1.2, "300 °C": 1.0, "400 °C": 0.8}, "°C_at_which_the_forward_rate_reaches_0.01_per_s": {"ωB97M-V": 320, "PBE0-D3(BJ)": 325, "r²SCAN-D4": 290, "ωB97M(2)": 320, "CCSD(T)": 320}, "°C_at_which_CH3NC(CH3)NCO → CH3NCCH2 + NHCO_alone_would_split_1%_of_10_Pa_of_its_reactant_at_equilibrium": {"ωB97M-V": 90, "PBE0-D3(BJ)": 135, "r²SCAN-D4": 105, "ωB97M(2)": 110, "CCSD(T)": 105}}, "species": [{"species": "CH3NC(CH3)NCO", "spin_in_ωB97M-V": "singlet", "in_PBE0-D3(BJ)": {"bond_lengths_Å": {"C–H": [1.09], "C–N": [1.21, 1.26, 1.41, 1.44], "C–C": [1.49], "C–O": [1.16]}, "dipole_moment_D": 0.52, "highest_filled_level_eV": -7.72, "orbital_gap_eV": 7.17, "zero_point_energy_kJ_per_mol": 264.4, "entropy_at_298_K_J_per_mol_K": 359, "atoms_Å": "C 0.000 0.000 0.000; H 0.321 -0.574 0.875; H 0.832 0.616 -0.349; H -0.796 0.687 0.295; N -0.467 -0.808 -1.091; C -0.487 -2.062 -1.002; C -0.968 -2.922 -2.123; H -0.178 -3.604 -2.446; H -1.816 -3.531 -1.799; H -1.270 -2.294 -2.957; N -0.060 -2.749 0.154; C 0.017 -3.906 0.480; O 0.133 -4.985 0.896"}}, {"species": "CH3NC(CH3)N", "spin_in_ωB97M-V": "triplet", "in_PBE0-D3(BJ)": {"bond_lengths_Å": {"C–H": [1.09], "C–N": [1.3, 1.34, 1.44], "C–C": [1.5]}, "atoms_Å": "C 0.000 0.000 0.000; H -0.301 1.024 -0.242; H 1.069 -0.054 -0.227; H -0.158 -0.185 1.064; N -0.687 -0.884 -0.899; C -1.467 -1.842 -0.380; C -2.177 -2.753 -1.343; H -2.773 -3.495 -0.815; H -1.443 -3.258 -1.972; H -2.826 -2.162 -1.990; N -1.631 -2.012 0.896"}}, {"species": "CO", "spin_in_ωB97M-V": "singlet", "in_PBE0-D3(BJ)": {"bond_lengths_Å": {"C–O": [1.12]}, "atoms_Å": "C 0.000 0.000 0.000; O -1.112 0.001 -0.160"}}, {"species": "CH3", "spin_in_ωB97M-V": "doublet", "in_PBE0-D3(BJ)": {"bond_lengths_Å": {"C–H": [1.08]}, "atoms_Å": "C 0.000 0.000 0.000; H 0.208 0.568 0.894; H -0.318 -1.029 0.076; H 0.110 0.460 -0.970"}}, {"species": "CH3C(N)NCO", "spin_in_ωB97M-V": "doublet", "in_PBE0-D3(BJ)": {"bond_lengths_Å": {"C–H": [1.09], "C–C": [1.49], "C–N": [1.21, 1.25, 1.4], "C–O": [1.16]}, "atoms_Å": "C 0.000 0.000 0.000; H -0.143 -0.026 -1.077; H 1.053 -0.162 0.237; H -0.579 -0.798 0.469; C -0.436 1.318 0.551; N -0.897 2.241 -0.162; N -0.293 1.457 1.937; C -0.536 2.360 2.707; O -0.720 3.137 3.544"}}, {"species": "CH3NCCH2", "spin_in_ωB97M-V": "singlet", "in_PBE0-D3(BJ)": {"bond_lengths_Å": {"C–H": [1.08, 1.09], "C–C": [1.31], "C–N": [1.21, 1.45]}, "atoms_Å": "C 0.000 0.000 0.000; H -0.003 0.188 -1.064; H 0.878 -0.429 0.461; C -1.052 0.285 0.723; N -2.053 0.473 1.378; C -2.356 1.715 2.056; H -3.309 2.093 1.684; H -2.479 1.511 3.121; H -1.584 2.476 1.918"}}, {"species": "NHCO", "spin_in_ωB97M-V": "singlet", "in_PBE0-D3(BJ)": {"bond_lengths_Å": {"N–H": [1.0], "C–N": [1.21], "C–O": [1.16]}, "atoms_Å": "N 0.000 0.000 0.000; H 0.733 -0.106 0.678; C -0.516 -0.908 -0.609; O -1.092 -1.680 -1.256"}}], "relaxed_again_in_plane_waves": {"method": "From the same search, relaxed in rev-vdW-DF2 with the spin held, and with vibrations by finite differences. Its entropy is harmonic, at 1 bar, with softer modes raised to 50 cm⁻¹.", "species": [{"species": "CH3NC(CH3)NCO", "in_rev-vdW-DF2": {"spin": "singlet", "entropy_at_298_K_J_per_mol_K": 368, "wavenumbers_cm⁻¹_(imaginary_as_negative)": "70 105 109 166 252 264 407 555 570 575 596 735 927 1018 1074 1089 1096 1164 1356 1378 1401 1423 1432 1434 1441 1680 2266 2915 2946 2987 2991 2999 3068"}}]}, "notes_on_the_results": {"doubts": ["Our DFT code warned of CH3NC(CH3)N in CCSD(T) (reference not lowest), so that method's value is less sure.", "In PBE0-D3(BJ), CH3NC(CH3)N has a rearranged form, with 1 N–N bond formed, that is about 16 kJ/mol lower. The values are for the intact form."]}, "run_times": ["search over shapes, conformers and spins, with the learned potential OrbMol-v2, 7 runs (2 to 13 atoms): 9 to 59 s each on 4 vCPUs (AMD EPYC, Intel Xeon).", "rev-vdW-DF2 relaxations and vibrations in plane waves, in our DFT code (13 atoms): 891 s on 8 vCPUs (Intel Xeon).", "single points in four functionals in plane waves, in our DFT code, 10 runs (2 to 13 atoms): 57 to 279 s each on 8 vCPUs (AMD EPYC, Intel Xeon).", "PBE0-D3(BJ) relaxations and vibrations, in our DFT code, 7 runs (2 to 13 atoms): 8 to 292 s each on 4 vCPUs (AMD EPYC, Intel Xeon).", "single points in four functionals, with PBE0's charges and bond orders, in our DFT code, 9 runs (2 to 13 atoms): 7 to 166 s each on 4 vCPUs (AMD EPYC, Intel Xeon).", "survey of the ways to fall apart, with the learned potential OrbMol-v2 (13 atoms): 37 s on 4 vCPUs (AMD EPYC).", "CCSD(T) in a triple-zeta basis, and MP2 in a quadruple-zeta one, in our DFT code, 3 runs (13 atoms): 42 to 63 s each on 16 vCPUs (AMD EPYC).", "CCSD(T) in a triple-zeta basis, and MP2 in a quadruple-zeta one, in our DFT code, 4 runs (9 to 11 atoms): 17 to 544 s each on 8 vCPUs (AMD EPYC, Intel Xeon).", "CCSD(T) in a triple-zeta basis, and MP2 in a quadruple-zeta one, in our DFT code, 3 runs (2 to 4 atoms): 4 to 16 s each on 4 vCPUs (AMD EPYC, Intel Xeon).", "search for a saddle point, with the learned potential OrbMol-v2 (13 atoms): 198 s on 4 vCPUs (AMD EPYC).", "PBE0-D3(BJ) saddle search and vibrations, in our DFT code (13 atoms): 910 s on 4 vCPUs (Intel Xeon).", "ωB97M-V saddle search, relaxations and vibrations, in our DFT code (13 atoms): 236 s on 8 vCPUs (Intel Xeon)."]}